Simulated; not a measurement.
{"formula": "Y6Sb3TeSe2", "space_group": "C2/m", "property": "plasma frequency and Fermi velocity", "method": {"name": "r²SCAN+rVV10", "program": "The DFT code and BoltzTraP2 26.3.1", "known_error": "In our tests on 28 metals, its plasma frequencies missed the measured ones by 13% in the median and were mostly too high, most of all in the magnets Fe and FeSn, at 1.7 and 2.6 times the measured."}, "notes": ["BoltzTraP2 interpolated the bands from 10969 irreducible k-points. The sums over the Fermi surface are at 300 K, without spin–orbit coupling. The plasma frequency is Drude's, unscreened. All electrons are taken to have one mean free path λ, which isn't calculated. Correlations that make electrons heavier are left out."], "structure": {"cell": {"a": 18.561, "b": 4.274, "c": 8.525, "beta": 102.79}, "sites": [["Y", "4i", 0.1695, 0, 0.0787], ["Y", "4i", 0.1714, 0, 0.5926], ["Y", "4i", 0.4951, 0, 0.2407], ["Sb", "2a", 0, 0, 0], ["Sb", "4i", 0.3366, 0, 0.6678], ["Te", "2c", 0, 0, 0.5], ["Se", "4i", 0.3318, 0, 0.1653]], "relaxed_in": "r²SCAN+rVV10", "starting_structure": "a calculated one from the Alexandria database"}, "values": {"plasma_frequency_eV": 3.88, "rms_fermi_velocity_1e5_m_per_s": 6.66, "resistivity_times_mean_free_path_1e-16_ohm_m2": 22.7, "lowest_plasma_frequency_eV": 3.61, "highest_plasma_frequency_eV": 4.27, "resistivity_times_mean_free_path_along_best_axis_1e-16_ohm_m2": 19.5, "resistivity_times_mean_free_path_along_worst_axis_1e-16_ohm_m2": 25.1}, "ground_state": {"method": "r²SCAN+rVV10", "program": "dft", "energy_above_hull_meV_per_atom": 21, "magnetic_order": "none"}, "notes_on_the_results": {"notes": ["The plasma frequency is 4.27 eV at 5° from a, 3.72 along b and 3.61 at 5° from the normal to the ab plane, with a root mean square of 3.88. On their own k-mesh, these sums have 0.36 states per eV and atom at the Fermi level.", "The resistivity times λ is 19.5 × 10⁻¹⁶ Ω m² at 7° from a, 24.2 along b and 25.1 at 7° from the normal to the ab plane, with a harmonic mean of 22.7."]}, "run_times": {"this_property": ["r²SCAN+rVV10 single point with band energies, 19 runs (12 atoms, 162 k-points): from 16 s (bands at 69 k-points) to 1.7 min (bands at 1,352 k-points) on 16 vCPUs, summing to 18 min.", "BoltzTraP2, band interpolation and Boltzmann transport, 4 runs (12 atoms, 5 bands): from 4 s (69 irreducible k-points) to 8 s (1,217 irreducible k-points) on 4 vCPUs (AMD EPYC), summing to 21 s.", "BoltzTraP2, band interpolation and Boltzmann transport, 2 runs (12 atoms, 5 bands): 37 s (4,057 irreducible k-points) and 6.2 min (10,969 irreducible k-points) on 32 vCPUs (AMD EPYC).", "Together these used 8.5 vCPU-hours."]}}